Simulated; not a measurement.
{"formula": "Sr3AlSbO7", "space_group": "I4mm", "property": "spin–orbit splittings at the band edges", "method": {"name": "r²SCAN with spin–orbit coupling", "program": "dft", "known_error": "In our tests on 11 semiconductors with no atom heavier than tellurium, r²SCAN's split-off energies were typically 5% under the measured ones (in Carrier and Wei, arXiv:cond-mat/0403409), while its gaps are usually too narrow, and its spin splittings have had only one test against measurement (Sakano et al., arXiv:1205.3005)."}, "notes": ["The bands, and so the gap, were made self-consistent with spin–orbit coupling, with no atom moved.", "Coordinates of k are in the reciprocal axes of the conventional cell.", "The remaining notes are on the crystal's structure and ground state.", "The gap in r²SCAN is typically 20 to 30% too narrow, by our tests."], "values": {"r²SCAN_gap_without_the_coupling_eV": 1.9, "r²SCAN_gap_with_the_coupling_eV": 1.91, "valence_top_at": "zone-boundary point k = (0.5, 0.5, 0)", "conduction_bottom_at": "Γ", "valence_spin_splitting_meV": 0, "valence_spin_splitting_coefficient_α_eV_Å": "under 0.05", "conduction_spin_splitting_meV": 0, "conduction_spin_splitting_coefficient_α_eV_Å": "under 0.05"}, "structure": {"cell": {"a": 3.881, "c": 20.922}, "sites": [["Sr", "2a", 0, 0, 0], ["Sr", "2a", 0, 0, 0.1633], ["Sr", "2a", 0, 0, 0.3734], ["Al", "2a", 0, 0, 0.5749], ["Sb", "2a", 0, 0, 0.7774], ["O", "2a", 0, 0, 0.4859], ["O", "2a", 0, 0, 0.6859], ["O", "2a", 0, 0, 0.8732], ["O", "4b", 0, 0.5, 0.0837], ["O", "4b", 0, 0.5, 0.2829]], "relaxed_in": "r²SCAN", "starting_structure": "a calculated one, made by putting other elements into a structure from the Materials Project or the Crystallography Open Database and relaxing it with the learned potential PET-OMat"}, "ground_state": {"method": "r²SCAN", "program": "dft", "energy_above_hull_meV_per_atom": 50, "magnetic_order": "none"}, "notes_on_the_results": {"notes": ["Without the coupling, neither edge is a threefold level that lies clear of the other bands, so no split-off energy is given.", "Spins at the valence edge: the band's two branches lie within 1 meV of each other. Near the zone-boundary point k = (0.5, 0.5, 0) they have no splitting that is linear in k, or one with a coefficient under 0.05 eV Å.", "Spins at the conduction edge: the band's two branches lie within 1 meV of each other. Near Γ they have no splitting that is linear in k, or one with a coefficient under 0.05 eV Å. The fit gives about 0.027, which is too small to be resolved here."]}, "run_times": {"this_property": ["r²SCAN+SOC single point with band energies (12 atoms, 72 k-points, with a search for the band edges over many further k-points): 21 s on 16 vCPUs (AMD EPYC)."]}}